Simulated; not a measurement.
{"formula": "BaRu2O6", "space_group": "P-31m", "property": "lattice thermal conductivity", "of": {"temperature_K": 300}, "method": {"name": "the phonons' Boltzmann equation with three-phonon, four-phonon and isotope scattering but none by spins, and wave-like tunnelling between branches, on forces from r²SCAN", "program": "The DFT code, phono3py 4.13 and FourPhonon 1.3, with our own scripts for the force constants", "known_error": "In our test of r²SCAN near 300 K on 44 crystals that are bonded in three dimensions, it lay typically 13% above single crystals' measured values and 50% above polycrystals', and one in ten was off by a factor of 2. None of those was a metal or a magnet, or held hydrogen."}, "notes": ["The crystal is taken as perfectly ordered, and any mixing of its elements on one kind of site, as in a solid solution, would usually lower the conductivity, and greatly if their masses differ widely.", "The conductivity is a mean over directions, for the perfect lattice as it is at 0 K, whether or not that survives to this temperature.", "The force constants were fitted to the forces in 100 randomly displaced supercells, with Born charges found by perturbation theory with PBEsol+U, on the crystal as relaxed in that, with a U of 3.5 eV on Ru.", "The forces are those of the antiferromagnetic state that was calculated, at 0 K. Heat that the spins carry is left out, and so is their scattering of phonons. That scattering would lower the lattice's part, above all where the spins are disordered. In our test at 300 K, MnF₂, MnO and MnTe, and NiO and Fe₂O₃ with a U, came out at 0.7 to 1.4 times their measured conductivities, but Cr₂O₃ at 3.4 times.", "The strongest bonds set the cubic forces' share, which says little of a loosely held atom.", "The carriers' medians are weighted by the heat that each mode carries, and that of the free path needn't be the product of the other two. These medians follow whichever modes still carry the heat, so more scattering can raise them.", "The carriers' speed along a direction is only its part that way, and the figures that name no direction are of the mean.", "Branches are counted from the lowest at each wavevector.", "The phonons' mesh has 1,089 wavevectors, and a listed mode's share of the heat is that of all its equivalent wavevectors together. The modes nearest Γ also stand for the longer waves that the mesh misses, so their shares, and those of the lowest frequencies, depend on the mesh.", "Tunnelling between branches is in the conductivity, and is left out of the shares of the heat and of the medians.", "The grains' walls are taken to scatter every phonon. The values by axis within one grain have the bulk crystal's tunnelling.", "The heat capacity and the diffusivity too are the vibrations' alone.", "Wavevectors q are in the reciprocal axes of the conventional cell.", "The remaining notes are on the crystal's structure and ground state.", "r²SCAN can choose the wrong magnetic order, or give one to a crystal that really has none."], "caution": "Some of these results are doubtful; see the notes after them.", "structure": {"cell": {"a": 5.248, "c": 5.636}, "sites": [["Ba", "1a", 0, 0, 0], ["Ru", "2d", "1/3", "2/3", 0.5], ["O", "6k", 0.385, 0, 0.3123]], "relaxed_in": "r²SCAN", "starting_structure": "a calculated one from the Open Quantum Materials Database"}, "values": {"conductivity_W_per_m_K": 6.2, "conductivity_by_axis_W_per_m_K": {"a": 7.8, "b": 7.8, "c": 3.2}, "isotopically_pure_conductivity_W_per_m_K": 6.3, "conductivity_in_100_nm_grains_W_per_m_K": 5.0, "conductivity_by_axis_within_one_100_nm_grain_W_per_m_K": {"a": 6.3, "b": 6.3, "c": 2.3}, "frequency_below_which_heat_is_carried_in_100_nm_grains_cm-1": {"50%": 83, "90%": 283}, "percent_of_heat_by_the_lowest_three_branches_in_100_nm_grains": 52, "lattice_thermal_diffusivity_mm2_per_s": 2.9, "isochoric_heat_capacity_MJ_per_m3_K": 2.13, "heat_carriers": {"median_free_path_nm": 16, "median_speed_km_per_s": 2.5, "median_lifetime_ps": 8.0, "percent_of_heat_capacity_that_carries_half_the_heat": 4.8}, "heat_carriers_along_the_best_direction": {"median_speed_km_per_s": 2.1, "median_lifetime_ps": 7.2, "percent_of_heat_capacity_that_carries_half_the_heat": 3.2}, "heat_carriers_along_the_worst_direction": {"median_speed_km_per_s": 1.7, "median_lifetime_ps": 11, "percent_of_heat_capacity_that_carries_half_the_heat": 0.84}, "frequency_below_which_heat_is_carried_cm-1": {"50%": 69, "90%": 275}, "percent_of_heat_by_frequency_cm-1": {"0 to 50": 30, "50 to 100": 34, "100 to 150": 11, "150 to 200": 9, "200 to 250": 2, "250 to 300": 8, "300 to 350": 2, "over 350": 3}, "percent_of_heat_by_branch": {"1": 19, "2": 20, "3": 20, "4": 3, "5": 3, "6": 10, "7 to 27": 24}, "modes_that_carry_the_most_heat": [{"branch": 3, "at": "q = (1/11, 0, 0)", "equivalent_wavevectors": 6, "frequency_cm-1": 40, "speed_km_per_s": 5.8, "lifetime_ps": 34, "percent_of_heat": 5.5}, {"branch": 3, "at": "q = (1/11, 0, 1/9)", "equivalent_wavevectors": 12, "frequency_cm-1": 48, "speed_km_per_s": 5.2, "lifetime_ps": 13, "percent_of_heat": 3.1}, {"branch": 2, "at": "q = (1/11, 0, 1/9)", "equivalent_wavevectors": 12, "frequency_cm-1": 26, "speed_km_per_s": 2.7, "lifetime_ps": 40, "percent_of_heat": 2.5}, {"branch": 3, "at": "q = (0, 0, 1/9)", "equivalent_wavevectors": 2, "frequency_cm-1": 29, "speed_km_per_s": 4.2, "lifetime_ps": 49, "percent_of_heat": 1.6}, {"branch": 1, "at": "q = (1/11, 0, 1/9)", "equivalent_wavevectors": 12, "frequency_cm-1": 24, "speed_km_per_s": 3.2, "lifetime_ps": 18, "percent_of_heat": 1.6}, {"branch": 2, "at": "q = (1/11, 1/11, 0)", "equivalent_wavevectors": 6, "frequency_cm-1": 33, "speed_km_per_s": 2.9, "lifetime_ps": 38, "percent_of_heat": 1.2}, {"branch": 3, "at": "q = (1/11, 0, 2/9)", "equivalent_wavevectors": 12, "frequency_cm-1": 63, "speed_km_per_s": 3.8, "lifetime_ps": 9.1, "percent_of_heat": 0.9}, {"branch": 3, "at": "q = (1/11, 1/11, 0)", "equivalent_wavevectors": 6, "frequency_cm-1": 65, "speed_km_per_s": 4.3, "lifetime_ps": 13, "percent_of_heat": 0.9}], "heat_capacity_weighted_anharmonic_linewidth_percent_of_frequency": 1.3, "cubic_forces_at_classical_thermal_displacements_percent_of_harmonic": 16, "four_phonon_percent_of_heat_carrying_phonons_scattering": 8, "tunnelling_percent_of_conductivity": 4}, "ground_state": {"method": "r²SCAN", "program": "dft", "energy_above_hull_meV_per_atom": 0, "magnetic_order": "antiferromagnetic"}, "notes_on_the_results": {"notes": ["The conductivity would be 9% higher without four-phonon scattering, and 1% lower in the relaxation-time approximation.", "Our own correction for the longest sound waves, which phono3py's mesh samples poorly, gives 7% of the conductivity.", "Tunnelling isn't calculated again for the mean values without four-phonon scattering, with one isotope of each element and in grains, but is held at 0.25 W/(m K).", "By the fitted force constants, the lowest optical mode at Γ is 93 cm⁻¹, moving the atoms mostly perpendicular to c, with 68% of its kinetic energy on Ba, 21% on Ru and 11% on O; and the lowest mode of the waves that double the cell, at L, is 37 cm⁻¹, moving the atoms mostly perpendicular to c, with 49% of its kinetic energy on Ba, 30% on Ru and 20% on O. Under 40 cm⁻¹ the fit can be off by tens of cm⁻¹, and can hide a weak instability.", "A separate calculation of its harmonic spectrum, by frozen waves, found no imaginary mode at its own wavevectors.", "The remaining notes are on the crystal's structure and ground state.", "Without a U, the gap in r²SCAN of a compound with moments on an open d shell can be several times too narrow.", "The ground state leaves out spin–orbit coupling, which is strong on Ru, and can change or remove the moments, and with them the order and any gap."]}, "run_times": {"this_property": ["Drawing of randomly displaced supercells: 1 s on 4 vCPUs (AMD EPYC).", "r²SCAN single point, 102 runs (spin-polarised): from 11 s (27 atoms, 24 k-points) to 45 s (45 atoms, 16 k-points) on 16 vCPUs, summing to 35 min.", "r²SCAN single point, 2 runs (27 atoms, 12 k-points, spin-polarised): 18 to 19 s each on 4 vCPUs (AMD EPYC).", "PBEsol+U single point, 2 runs (9 atoms, spin-polarised): 9 s (81 k-points) and 17 s (7×7×7 k-mesh) on 4 vCPUs (AMD EPYC).", "PBEsol+U relaxation (9 atoms, 81 k-points, spin-polarised, 6 steps): 13 s on 4 vCPUs (AMD EPYC).", "PBEsol+U single point with band energies, 3 runs (9 atoms, 7×7×7 k-mesh, spin-polarised): from 16 s (bands at 16 k-points) to 28 s (bands at 66 k-points) on 4 vCPUs (AMD EPYC), summing to 67 s.", "PBEsol+U DFPT permittivity and Born charges with their ground state (9 atoms, 6×6×6 k-mesh, 6×6×6 k-mesh for the field's response in a reduced basis, 800-point k-mesh for the sum of the electric susceptibility, spin-polarised): 1.9 min on 16 vCPUs (AMD EPYC).", "phono3py and FourPhonon, phonon Boltzmann transport with three-phonon scattering and randomly sampled four-phonon processes, after a fit of force constants to given forces (9 atoms, 1,089 three-phonon q-points): 3.8 min on 16 vCPUs (AMD EPYC).", "Together these used 11 vCPU-hours."]}}